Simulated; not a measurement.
{"formula": "Na2Mg2RuH8", "space_group": "Pbam", "property": "electronic permittivity and Born charges", "method": {"name": "HSE06 perturbation theory, with the ions held, on the structure from r²SCAN", "program": "dft", "known_error": "In our tests of HSE06 on 19 crystals without moments, the electronic permittivity was typically 2% from the measured one, and at worst 35% too low."}, "notes": ["The indices and the reflectance, at normal incidence, hold well below the gap and above the vibrations, and the polarisability is by Clausius and Mossotti's relation. A single permittivity is a mean over directions, and the single index and the reflectance follow from the mean electronic permittivity. The principal indices are listed lowest first, and the birefringence is their spread.", "Tensors have x along a and y in the plane of a and b, and a Born tensor is that of the atom at its site's listed position, with a row for each direction of the field. An element's sites are numbered in the structure's order.", "The structure's stability wasn't tested in HSE06.", "The remaining notes are on the crystal's structure and ground state.", "The gap in r²SCAN is typically 20 to 30% too narrow, by our tests."], "caution": "Some of these results are doubtful; see the notes after them.", "structure": {"cell": {"a": 5.337, "b": 11.005, "c": 4.619}, "sites": [["Na", "4g", 0.0016, 0.3595, 0], ["Mg", "4h", 0.041, 0.868, 0.5], ["Ru", "2a", 0, 0, 0], ["H", "4g", 0.0394, 0.847, 0], ["H", "4h", 0.1434, 0.2808, 0.5], ["H", "8i", 0.2264, 0.0137, 0.2528]], "relaxed_in": "r²SCAN", "starting_structure": "a calculated one from the Materials Cloud three-dimensional crystals database, as copied in the data set Massive Atomic Diversity"}, "values": {"electronic_permittivity": 3.52, "refractive_index": 1.88, "principal_refractive_indices": [1.794, 1.881, 1.95], "birefringence": 0.156, "reflectance_below_the_gap": 0.093, "electronic_polarisability_Å3_per_formula_unit": 14.8, "electronic_permittivity_tensor": [[3.22, 0, 0], [0, 3.54, 0], [0, 0, 3.8]], "born_charges_e": [{"site": "Na", "mean": 1.09, "tensor": [[1.22, -0.02, 0], [0.02, 1.11, 0], [0, 0, 0.95]]}, {"site": "Mg", "mean": 1.86, "tensor": [[1.42, -0.01, 0], [-0.16, 1.86, 0], [0, 0, 2.29]]}, {"site": "Ru", "mean": -2.35, "tensor": [[-2.02, -0.03, 0], [-0.03, -2.21, 0], [0, 0, -2.83]]}, {"site": "H1", "mean": -0.31, "tensor": [[0.05, 0.11, 0], [0.16, -1.0, 0], [0, 0, 0.02]]}, {"site": "H2", "mean": -0.97, "tensor": [[-1.04, -0.29, 0], [-0.3, -1.02, 0], [0, 0, -0.84]]}, {"site": "H3", "mean": -0.25, "tensor": [[-0.32, -0.03, -0.31], [-0.03, 0.07, -0.03], [-0.53, -0.06, -0.5]]}]}, "ground_state": {"method": "r²SCAN", "program": "dft", "energy_above_hull_meV_per_atom": 0, "magnetic_order": "none"}, "notes_on_the_results": {"notes": ["Those differ slightly, which adds to the error of any difference between the runs, and can by itself fail a check.", "The field's k-mesh was a little too coarse. So HSE06's response is corrected by two thirds of the change that r²SCAN shows from that mesh to a converged one, since HSE06's electronic permittivity changed by about that share in our tests. Uncorrected, the mean electronic permittivity is 3.46."]}, "run_times": {"this_property": ["HSE06 single point (26 atoms, 8 k-points): 13 s on 16 vCPUs (Intel Xeon).", "HSE06 DFPT permittivity and Born charges with their ground state (26 atoms, 8 k-points): 3.1 min on 16 vCPUs (Intel Xeon).", "r²SCAN DFPT permittivity and Born charges with their ground state (26 atoms, 8 k-points): 1.7 min on 4 vCPUs (Intel Xeon).", "r²SCAN DFPT permittivity and Born charges with their ground state (26 atoms, 40 k-points, further k-points of its own for the field's response): 15 s on 16 vCPUs (AMD EPYC).", "Together these used 64 vCPU-minutes."]}}